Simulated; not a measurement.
{"formula": "Rb2KTmF6", "space_group": "C2/m", "property": "relaxed structure and formation energy", "method": {"name": "r²SCAN", "program": "our DFT code", "known_error": "On compounds of trivalent lanthanides with 4f in the core in our tests, it missed measured volumes by 1.5% and five formation enthalpies by 0.1 eV per atom on average. Its competing phases and elements may have used any of our builds. Put on one zero, their energies agreed within 0.13 meV per atom in nine of ten, but about one magnetic run in fifty ended in another state."}, "notes": ["A learned potential took the relaxation's first steps, and DFT finished it. No distortion of lower symmetry was looked for, except any that an order of spins or orbitals brings, so the crystal may be unstable against one.", "The hull is built from a list of measured and predicted phases of these elements, in the same method. Most of those were relaxed by a learned potential and then loosely by DFT, which in a few left the potential's cell as it was.", "A label such as F1 counts that element's sites, in the structure's order.", "The formation energy is relative to bcc Rb, bcc K, hcp Tm (taken without spin, though weak 5d moments would lower that metal by about 25 meV per atom in r²SCAN with 4f frozen) and F₂ molecules.", "Tm is calculated as trivalent, with its 4f electrons held in the core, so their moment and levels are left out. Its PAW file is pslibrary's, regenerated with an added f projector that was set by agreement with VASP.", "Holding 4f in the core leaves false steps in formation energy from one lanthanide to the next. The energy above the hull mostly cancels these steps. A frozen 4f shell overstates the lanthanides' contraction. In our r²SCAN tests against measured cells, insulators' volumes were typically 2% too large with Pr or Nd and 1 to 2% too small with Dy to Tm, against 0.5% too large with Y, La or Lu. Tm's empty 4f level may really lie below the conduction band, and narrow the gap.", "The gap in r²SCAN is usually too narrow, unless a real 4f level lies inside it."], "values": {"formation_energy_eV_per_atom": -3.618, "energy_above_hull_meV_per_atom": 0, "band_gap_eV": 7.24, "gap_is_direct": false, "least_direct_gap_eV": 7.37, "density_g_per_cm3": 4.23, "volume_Å3_per_atom": 19.33, "magnetic_order_without_4f_moments": "none", "dimensions_of_bonding": 3, "is_polar": false, "nearest_neighbours_Å": {"Tm–F": 2.13, "K–F": 2.57, "Rb–F": 2.79}, "neighbours": {"Rb": "9 F (5 at 2.79 to 2.92 and 4 at 3.29 to 3.54 Å) [3 more F at 3.73 to 3.81 Å]", "K": "6 F (4 at 2.57 and 2 at 2.60 Å) [KF₆ octahedron, angles 84 to 96°]", "Tm": "6 F at 2.13 Å [TmF₆ octahedron]", "F1": "1 Tm at 2.13 Å, 1 K at 2.60 Å and 3 Rb (1 at 2.79 and 2 at 3.29 Å)", "F2": "1 Tm at 2.13 Å, 1 K at 2.57 Å and 3 Rb (1 at 2.86, 1 at 2.92 and 1 at 3.54 Å)"}, "shortest_distances_of_other_pairs_Å": {"Rb–Tm": 3.91, "Rb–K": 3.96}, "lowest_mixture_of_other_formulas": [{"formula": "Rb2TmF5", "space_group": "Pnma", "share_of_atoms": 0.8, "formation_energy_eV_per_atom": -3.787, "structure_is_from": "Alexandria"}, {"formula": "KF", "space_group": "Fm-3m", "share_of_atoms": 0.2, "formation_energy_eV_per_atom": -2.929, "structure_is_from": "the Materials Project"}], "energy_above_that_mixture_meV_per_atom": -2}, "structure": {"cell": {"a": 11.12, "b": 6.43, "c": 6.579, "beta": 124.73}, "sites": [["Rb", "4i", 0.2468, 0, 0.7355], ["K", "2a", 0, 0, 0], ["Tm", "2d", 0, 0.5, 0.5], ["F", "4i", 0.2781, 0, 0.1878], ["F", "8j", 0.0521, 0.2683, 0.3311]], "relaxed_in": "r²SCAN", "before_relaxation": {"source": "a calculated one from the Alexandria database", "space_group": "C2/m", "cell": {"a": 11.333, "b": 6.583, "c": 6.641, "beta": 124.77}, "sites": [["Rb", "4i", 0.2468, 0, 0.7318], ["K", "2a", 0, 0, 0], ["Tm", "2d", 0, 0.5, 0.5], ["F", "4i", 0.2797, 0, 0.1857], ["F", "8j", 0.0529, 0.2709, 0.3325]]}}, "notes_on_the_results": {"notes": ["Another structure of this formula, one built by analogy with a form of Rb₂KYF₆, in space group P2_1/c, lies 3 meV per atom below the crystal, which counts as a tie, and has nearly the same volume.", "No moments survive from a start with parallel spins.", "The band gap is indirect, from the zone-boundary point k = (0, 0, 0.5) to Γ. The least direct gap lies at Γ. Here k is in the reciprocal axes of the conventional cell."]}, "run_times": {"relaxation_and_ground_state": ["The learned potential PET-OMat, first guess at the structure, which DFT may not use (10 atoms): 9 s on 4 vCPUs (AMD EPYC).", "Our DFT code, r²SCAN single point, 2 runs (10 atoms): 9 s (48 k-points, spin-polarised) and 24 s (192 k-points) on 4 vCPUs (Intel Xeon).", "Our DFT code, r²SCAN relaxation (10 atoms, 48 k-points, 5 steps): 19 s on 4 vCPUs (Intel Xeon).", "Our DFT code, r²SCAN single point with band energies, 3 runs (10 atoms, 48 k-points): from 7 s (bands at 25 k-points) to 15 s (bands at 107 k-points) on 4 vCPUs (Intel Xeon), summing to 29 s.", "Together these used 6.0 vCPU-minutes."]}}